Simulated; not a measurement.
{"formula": "Ca2InOsO6", "space_group": "P2_1/c", "property": "surface energy and band edges", "of": {"face": "(0 0 1)", "terminations": ["O, with 2 Ca at 0.10 Å beneath it as cut", "2 O, with InOs at 0.44 Å beneath it as cut"]}, "method": {"name": "r²SCAN on a slab, with HSE06 for the band edges that are marked so", "program": "dft", "known_error": "Magnets with a gap are untested, and on ten faces of other crystals ionisation energies were on average 0.8 eV too low in r²SCAN and 0.4 eV off in HSE06, and up to 1.7 and 1.1 too low."}, "notes": ["The slab was started in the crystal's magnetic order, and no other was tried at the face.", "The band edges are the crystal's own, and leave out the face's states in the gap, which either side may hold.", "The moments are sizes, for each element's outermost atoms, however deep those lie. Each is within a sphere whose radius is about 0.4 of its atom's shortest bond, so a change in that bond at the face changes the value by that alone.", "The cut breaks 19.3 Ca–O (2.34 to 2.81 Å), 3.2 In–O (2.15 Å) and 3.2 Os–O (1.97 Å) bonds per nm², for the two new faces together.", "The slab's two sides differ, so its energy and stress are their means, and any pair of numbers is in the order of the terminations.", "The slab's atoms weren't shaken in DFT, so any distortion that orders the orbitals at the face may have been missed. In our tests with a U on six faces whose ions have a choice of orbitals, shaking lowered two surface energies, by 12 and 23%.", "The slab is bare and stoichiometric. A learned potential (PET-OMat) chose its cut and starting positions, from which r²SCAN relaxed it, with its middle held. A reconstruction may have been missed.", "The remaining notes are on the crystal's structure and ground state.", "With spin–orbit coupling a gap in r²SCAN is usually too narrow, so it needn't be nearer the real one than the gap without.", "The magnetic orders were compared without spin–orbit coupling, which is strong on Os, and can change which is lowest.", "r²SCAN can choose the wrong magnetic order, or give one to a crystal that really has none."], "caution": "The crystal's structure or ground state is in some doubt; see the notes after the results.", "structure": {"cell": {"a": 5.476, "b": 5.691, "c": 9.564, "beta": 124.81}, "sites": [["Ca", "4e", 0.2646, 0.0584, 0.7487], ["In", "2a", 0, 0, 0], ["Os", "2d", 0.5, 0, 0.5], ["O", "4e", 0.1559, 0.0402, 0.2623], ["O", "4e", 0.2607, 0.6887, 0.0523], ["O", "4e", 0.376, 0.2128, 0.0588]], "relaxed_in": "r²SCAN", "starting_structure": "a calculated one from the Materials Project", "slab": {"atoms": 120, "thickness_A": 23.6, "surface_cell": {"a": 7.9, "b": 7.9, "gamma": 92.2}}}, "values": {"mean_surface_energy_J_per_m2": 1.39, "ionisation_energy_eV": [3.45, 5.04], "electron_affinity_eV": [2.29, 3.87], "ionisation_energy_hse06_eV": [4.33, 5.82], "electron_affinity_hse06_eV": [1.96, 3.46], "filled_surface_states_above_valence_top_eV": 0.3, "mean_tensile_surface_stress_averaged_over_directions_N_per_m": 0.9, "outer_atoms_move_out_from_slab_middle_A": [{"O": -0.02}, {"O": -0.05}], "moment_within_spheres_of_topmost_atoms_μB": [{"Os": 1.34}, {"Os": 1.18}], "their_moment_within_spheres_in_the_crystal_μB": [{"Os": 1.38}, {"Os": 1.38}]}, "ground_state": {"method": "r²SCAN", "program": "dft", "energy_above_hull_meV_per_atom": 0, "magnetic_order": "antiferromagnetic"}, "notes_on_the_results": {"notes": ["The values leave out spin–orbit coupling, which takes the crystal's gap from 1.17 to 1.05 eV, and can move both band edges.", "The remaining notes are on the crystal's structure and ground state.", "The ground state's band edges weren't searched for again with spin–orbit coupling, so its gap with that may be too wide.", "Without a U, the gap in r²SCAN of a compound with moments on an open d shell can be several times too narrow."]}, "run_times": {"this_property": ["The learned potential PET-OMat, first guess at the structure, which DFT may not use (40 atoms): 10 s on 4 vCPUs (AMD EPYC).", "The learned potential PET-OMat, screening and relaxations of candidate slabs, 4 runs: from 2.5 min (at most 96 atoms, 1 face) to 14 min (at most 200 atoms, 8 faces) on 16 vCPUs (AMD EPYC), summing to 27 min.", "r²SCAN single point, 17 runs (spin-polarised): from 17 s (40 atoms, 24 k-points) to 13 min (200 atoms, 9 k-points, cell with vacuum) on 16 vCPUs (AMD EPYC), summing to 60 min.", "r²SCAN single point, 2 runs (200 atoms, spin-polarised, cell with vacuum): 9.3 min (9 k-points) and 28 min (25 k-points) on 32 vCPUs.", "r²SCAN relaxation in a fixed cell, 8 runs (spin-polarised, cell with vacuum): from 2.3 min (80 atoms, 6 k-points, 7 steps) to 18 min (200 atoms, 6 k-points, 8 steps) on 16 vCPUs (AMD EPYC), summing to 68 min.", "r²SCAN single point (40 atoms, 72 k-points, spin-polarised): 1.9 min on 4 vCPUs (Intel Xeon 6975P-C).", "r²SCAN single point (40 atoms, 72 k-points, spin-polarised): 4 s on one H100 GPU.", "r²SCAN single point with band energies, 4 runs (spin-polarised): from 15 s (40 atoms, 16 k-points, bands at 1 k-point) to 23 min (200 atoms, 9 k-points, bands at 14 k-points, cell with vacuum) on 16 vCPUs (AMD EPYC), summing to 44 min.", "r²SCAN single point with band energies (200 atoms, 9 k-points, bands at 14 k-points, spin-polarised, cell with vacuum): 14 min on 32 vCPUs (AMD EPYC).", "HSE06 single point (40 atoms, 16 k-points, spin-polarised): 57 s on 32 vCPUs (Intel Xeon).", "HSE06 single point, 4 runs (spin-polarised, cell with vacuum): from 9.8 min (80 atoms, 9 k-points) to 22 min (120 atoms, 4 k-points) on 16 vCPUs (AMD EPYC), summing to 64 min.", "Together these used 98 vCPU-hours and 4 s of an H100.", "These runs were for 4 cuts of its faces together."]}}